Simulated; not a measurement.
{"formula": "Tl2O", "space_group": "R-3m", "property": "electric field gradients and quadrupole couplings", "method": {"name": "r²SCAN+rVV10", "program": "dft", "known_error": "In our tests on 74 crystals, 83 quadrupole couplings of various elements lay typically 10% from the measured ones, and within 25% four times in five, though small ones can be far off."}, "notes": ["The gradients are for atoms at rest. Vzz is the tensor's principal value of largest size. A coupling is the size of eQVzz/h, for the isotope's tabulated quadrupole moment Q (Stone, IAEA, INDC(NDS)-0833, 2021). A site's number counts its element's sites in the structure's order.", "Spin–orbit coupling is left out, which can move the gradients at and beside Tl. In our tests it moved some heavy elements' by next to nothing, and Bi's in Bi₂Se₃ by over half.", "We haven't compared a gradient at Tl1 and Tl2 with measurement, so the known error doesn't cover it.", "The remaining notes are on the crystal's structure and ground state.", "With spin–orbit coupling a gap in r²SCAN+rVV10 is usually too narrow, so it needn't be nearer the real one than the gap without."], "caution": "The crystal's structure or ground state is in some doubt; see the notes after the results.", "values": {"sites": {"Tl1": {"Vzz_1e21_V_per_m2": -13.8, "asymmetry": 0.0}, "Tl2": {"Vzz_1e21_V_per_m2": -13.8, "asymmetry": 0.0}, "O": {"Vzz_1e21_V_per_m2": -1.34, "asymmetry": 0.0, "Vzz_axis": "along c", "isotope": "17O", "quadrupole_coupling_size_MHz": 0.826, "highest_NQR_line_MHz": 0.248}}}, "structure": {"cell": {"a": 3.502, "c": 38.315}, "sites": [["Tl", "6c", 0, 0, 0.1225], ["Tl", "6c", 0, 0, 0.2897], ["O", "6c", 0, 0, 0.4165]], "relaxed_in": "r²SCAN+rVV10", "starting_structure": "a measured one from the Crystallography Open Database"}, "ground_state": {"method": "r²SCAN+rVV10", "program": "dft", "energy_above_hull_meV_per_atom": 0, "magnetic_order": "none"}, "notes_on_the_results": {"notes": ["By Löwdin's projections, O's p orbital along the axis of Vzz holds 1.64 electrons, and the two across it 1.62 each on average. These counts move charge from anions to cations, so they compare only between sites with like neighbours, and to about 0.03 electron. In our tests an imbalance of under 0.2 electron followed the gradient poorly.", "The remaining notes are on the crystal's structure and ground state.", "At its size, the gap in r²SCAN+rVV10 is typically 20 to 40% too narrow, by our tests, and can be under half the real one."]}, "run_times": {"this_property": ["r²SCAN+rVV10 single point with electric field gradients (6 atoms, 289 k-points): 9 s on 4 vCPUs (AMD EPYC).", "r²SCAN+rVV10 single point (6 atoms, 289 k-points): 10 s on 4 vCPUs (AMD EPYC).", "Together these used 76 vCPU-seconds."]}}